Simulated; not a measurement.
{"material": "amorphous In₇₅Si₂₅ oxide", "family": "amorphous oxide semiconductors", "design": {"base": "In", "second": "Si", "second_percent": 25, "third": null, "third_percent": 0, "fourth": null, "fourth_percent": 0}, "nominal_atomic_percent": {"In": 28.57, "O": 61.9, "Si": 9.52}, "method": "One cell of this glass, which learned potentials quenched from the melt and DFT then relaxed. One cell's values scatter about the glass's. Springs kept the hot anions from pairing. So fast a quench leaves more disorder than a real glass has, and the composition may really crystallise or unmix. VASP then calculated the cells in r²SCAN+rVV10 at one k-point, without spin. A cell counts as relaxed if no force is over 0.15 eV/Å. A learned potential proposes how the ions follow a strain or a field, and directions in which it slides are pinned. That can leave one cell's modulus a fifth too high. The moduli are Voigt's averages, an upper bound. Neighbours are counted within 1.32 times the cation's usual distance to its three nearest anions, and their means are over the cations. The mean bond length averages each kind of bond's median. The formation energy is from the elements' crystals and molecules, whose runs had their own cutoff and k-meshes, with no correction. The electrons' responses are plain r²SCAN's. ε∞ is from our DFT code, by perturbation theory on a 3×3×3 mesh, with the cells as VASP had relaxed them. The ions' part of κ is VASP's, with Born charges from a finite field at one k-point. The spectrum is VASP's, of independent electrons on a 3×3×3 mesh, with the empty bands raised by HSE06's shift. Tauc's line is fitted where α is 30,000 to 200,000 per cm, and no gap is given where it ends well below the cells' lowest transitions. The index is at 633 nm, from our DFT code's ε∞, with that spectrum's dispersion.", "check_against_measurements": {"summary": "Against measurements on dense films and bulk glasses of oxides and oxynitrides, this method's mean error, and its root-mean-square error in a change, were: density 1% low and 5% (45 cases); Young's modulus 18% low and 21% (29 cases); index 1% high and 3% (34 cases); dielectric constant κ 3% low and 37% (76 cases); Tauc gap 13% low and 23% (31 cases, and 1 with no value). Over amorphous materials of all sorts, they were 1% high and 2% for 50 bond lengths, and 1% high and 13% for 53 coordination numbers. No formation energy or thermal conductivity was compared. Those cases had ε∞ from VASP's finite field at one k-point, so the index and κ with our DFT code's ε∞ haven't been compared with measurements.", "properties": {"density": {"bar": "met", "least_change_taken_as_resolved": "12%"}, "Young's modulus": {"bar": "missed, with an error in a change of 21% (23% among films), against a bar of 11% and 64% for predicting no change", "least_change_taken_as_resolved": "26%"}, "refractive index": {"bar": "missed, with an error in a change of 4.1% among films, against a bar of 3.5% and 19% for predicting no change", "least_change_taken_as_resolved": "7%"}, "dielectric constant κ": {"bar": "missed, with an error in a change of 37% (45% among films), against a bar of 15% and 90% for predicting no change", "least_change_taken_as_resolved": "57%"}, "mean bond length": {"bar": "missed, with an error in a change of 2.7% among films, against a bar of 2% and 22% for predicting no change", "least_change_taken_as_resolved": "4%"}, "mean coordination number": {"bar": "missed, with an error in a change of 13% (15% among films), against a bar of 10% and 69% for predicting no change", "least_change_taken_as_resolved": "17%"}}}, "atoms_in_the_cell": {"In": 28, "O": 62, "Si": 10}, "density_g_per_cm3": 5.701, "youngs_modulus_gpa": 102.098, "mean_coordination": 5.132, "mean_bond_length_angstrom": 2.042, "formation_energy_ev_per_atom": -2.137, "static_dielectric_constant": 12.873, "refractive_index": 1.966, "bulk_modulus_gpa": 103.156, "shear_modulus_gpa": 38.238, "electronic_dielectric_constant": 3.723, "hse06_gap_between_levels_at_gamma_ev": 2.829, "failures": [], "structure_from_the_learned_potential": {"cubic_cell_side_angstrom": 10.957, "positions_angstrom": {"In": [[2.96, 6.046, 9.808], [3.709, 8.592, 4.253], [5.177, 8.027, 7.855], [1.952, 8.877, 7.802], [7.163, 9.569, 2.788], [9.643, 3.353, 9.646], [9.874, 1.107, 1.852], [3.119, 4.766, 6.693], [6.028, 4.551, 0.889], [6.258, 5.697, 5.577], [1.498, 1.068, 10.085], [6.567, 2.849, 3.545], [4.068, 0.853, 7.286], [9.147, 8.296, 5.989], [2.149, 9.975, 1.451], [8.225, 7.271, 0.64], [7.771, 5.682, 8.609], [0.985, 6.844, 4.871], [4.838, 10.249, 10.316], [7.058, 2.328, 7.12], [3.917, 2.202, 1.658], [0.797, 6.504, 1.632], [0.98, 10.554, 4.864], [0.002, 8.453, 10.346], [3.469, 5.438, 3.35], [10.085, 0.324, 7.811], [8.88, 5.296, 3.878], [0.712, 3.536, 4.042]], "O": [[7.944, 6.711, 5.044], [9.741, 3.736, 5.019], [4.652, 6.278, 0.395], [3.84, 4.483, 8.679], [2.244, 7.149, 3.239], [8.241, 10.558, 8.295], [10.785, 5.667, 3.342], [4.803, 1.646, 3.726], [0.402, 8.666, 1.737], [3.03, 1.911, 8.902], [10.915, 2.916, 2.165], [7.862, 3.555, 8.599], [8.499, 1.807, 3.742], [6.062, 6.132, 7.605], [8.817, 8.396, 2.412], [8.232, 7.922, 7.887], [0.486, 0.17, 0.73], [10.496, 6.514, 6.325], [10.134, 6.735, 0.346], [3.992, 8.858, 0.794], [6.324, 8.909, 9.343], [7.904, 0.12, 1.61], [9.817, 5.342, 8.597], [8.818, 8.893, 10.297], [10.303, 10.562, 3.253], [3.774, 2.867, 5.95], [3.895, 10.017, 8.389], [6.392, 0.601, 10.412], [10.86, 1.833, 8.906], [3.328, 7.3, 8.211], [1.816, 7.29, 10.91], [2.103, 2.534, 0.556], [0.349, 7.594, 8.462], [2.434, 2.382, 3.543], [10.543, 8.329, 4.318], [7.397, 5.605, 10.672], [4.668, 3.253, 10.753], [3.451, 0.41, 0.492], [4.696, 4.048, 2.49], [5.959, 0.469, 6.245], [6.377, 2.303, 1.48], [0.053, 1.578, 4.923], [2.448, 10.079, 3.436], [8.703, 2.017, 0.198], [0.176, 4.16, 10.795], [8.878, 1.575, 6.447], [7.308, 4.722, 2.706], [4.767, 7.254, 2.898], [2.914, 0.562, 5.55], [4.27, 5.939, 5.313], [1.935, 4.914, 4.948], [10.75, 9.875, 6.487], [6.765, 3.66, 5.486], [1.889, 4.719, 1.828], [5.342, 2.283, 8.252], [5.259, 8.822, 5.974], [2.144, 8.539, 5.745], [5.478, 10.007, 3.853], [7.715, 9.665, 5.042], [1.433, 5.274, 7.879], [0.947, 10.091, 9.196], [6.445, 8.217, 1.231]], "Si": [[7.287, 1.262, 0.586], [6.164, 10.063, 5.374], [1.0, 3.572, 1.061], [0.055, 6.118, 7.834], [3.484, 1.881, 4.675], [9.456, 2.11, 5.027], [7.922, 9.148, 8.958], [10.248, 8.999, 2.88], [4.908, 7.612, 1.312], [4.241, 2.99, 9.231]]}}, "structure_relaxed_by_dft": {"cubic_cell_side_angstrom": 10.934, "positions_angstrom": {"In": [[2.887, 6.0, 9.785], [3.713, 8.563, 4.249], [5.135, 7.991, 7.843], [1.938, 8.856, 7.799], [7.134, 9.538, 2.759], [9.618, 3.361, 9.617], [9.86, 1.125, 1.867], [3.131, 4.786, 6.697], [6.01, 4.537, 0.868], [6.233, 5.74, 5.521], [1.481, 1.07, 10.065], [6.56, 2.876, 3.523], [4.055, 0.824, 7.287], [9.132, 8.297, 5.976], [2.154, 9.949, 1.449], [8.2, 7.218, 0.65], [7.733, 5.661, 8.554], [1.0, 6.834, 4.875], [4.847, 10.208, 10.315], [7.015, 2.339, 7.076], [3.918, 2.179, 1.664], [0.803, 6.501, 1.64], [0.991, 10.54, 4.861], [10.916, 8.436, 10.337], [3.469, 5.418, 3.34], [10.048, 0.323, 7.798], [8.88, 5.293, 3.874], [0.718, 3.542, 4.044]], "O": [[7.94, 6.724, 5.018], [9.73, 3.744, 5.04], [4.617, 6.243, 0.393], [3.829, 4.466, 8.68], [2.253, 7.141, 3.227], [8.206, 10.511, 8.256], [10.793, 5.639, 3.349], [4.813, 1.64, 3.728], [0.396, 8.658, 1.728], [3.008, 1.895, 8.881], [10.901, 2.938, 2.158], [7.834, 3.537, 8.56], [8.498, 1.835, 3.724], [6.019, 6.104, 7.558], [8.794, 8.373, 2.408], [8.202, 7.878, 7.865], [0.487, 0.184, 0.747], [10.472, 6.498, 6.315], [10.111, 6.696, 0.365], [3.97, 8.823, 0.808], [6.296, 8.864, 9.33], [7.899, 0.117, 1.605], [9.78, 5.329, 8.588], [8.786, 8.853, 10.28], [10.284, 10.551, 3.26], [3.792, 2.891, 5.946], [3.877, 9.97, 8.39], [6.395, 0.589, 10.377], [10.836, 1.843, 8.868], [3.289, 7.248, 8.184], [1.808, 7.3, 10.885], [2.113, 2.515, 0.569], [0.329, 7.583, 8.455], [2.445, 2.402, 3.542], [10.534, 8.306, 4.308], [7.36, 5.588, 10.615], [4.652, 3.222, 10.745], [3.468, 0.401, 0.503], [4.709, 4.033, 2.499], [5.939, 0.464, 6.239], [6.384, 2.302, 1.471], [0.064, 1.583, 4.927], [2.445, 10.052, 3.435], [8.706, 2.017, 0.185], [0.214, 4.149, 10.739], [8.84, 1.568, 6.433], [7.326, 4.746, 2.662], [4.789, 7.217, 2.9], [2.899, 0.586, 5.551], [4.241, 5.982, 5.298], [1.942, 4.907, 4.961], [10.719, 9.854, 6.473], [6.751, 3.697, 5.457], [1.919, 4.728, 1.795], [5.329, 2.26, 8.247], [5.259, 8.791, 5.962], [2.149, 8.532, 5.742], [5.454, 9.983, 3.84], [7.705, 9.652, 5.018], [1.424, 5.255, 7.893], [0.925, 10.077, 9.185], [6.423, 8.195, 1.202]], "Si": [[7.289, 1.258, 0.574], [6.153, 10.041, 5.359], [1.018, 3.573, 1.051], [0.043, 6.102, 7.829], [3.496, 1.898, 4.678], [9.442, 2.117, 5.029], [7.891, 9.105, 8.939], [10.222, 8.988, 2.878], [4.891, 7.575, 1.308], [4.225, 2.968, 9.22]]}}, "run_times": ["r²SCAN response to a field in our DFT code, 4 runs (97 to 100 atoms): 25 to 29 s each on one H100."]}